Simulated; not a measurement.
{"material": "amorphous Tm₀.₇B₀.₃O₁.₅ on 4H-SiC", "family": "amorphous insulators on GaN and silicon carbide", "design": {"channel": "4H-SiC", "host": "Tm", "guest": "B", "share": 0.3, "nitrogen": 0}, "what": "one periodic stack of amorphous Tm₀.₇B₀.₃O₁.₅ and 4H-SiC(0001), with two interfaces", "formula": "Tm28B12C120H24O72Si120", "method": "Quenched from the melt with the learned potential PET-MAD, and partly relaxed in r²SCAN (our DFT code) with the channel's inner planes held. The barriers use this stack's line-up, HSE06 edges for the channel, and dielectric-dependent PBE0 edges for the vibrating glass. The channel is two mirrored halves, whose backs are capped with hydrogen and face each other across a gap.", "check_against_measurements": {"summary": "Barriers for holes were compared with 18 photoemission values from three groups, mostly of simple oxides on GaN. A change of insulator within one group's values was 0.63 eV off, against 1.03 eV for predicting no change, but among the metal oxides alone it was hardly better than predicting no change. Barriers for electrons failed the same check (1.6 eV off, no better than no change), and oxynitrides, the interface's own dipole and the other properties are unchecked.", "properties": {"barrier for holes": {"bar": "missed, with an error in a change of 0.63 eV, where 0.5 was allowed and predicting no change gives 1.03", "least_change_taken_as_resolved": "0.65 eV"}}, "failed": {"barrier for electrons": "an error in a change of 1.63 eV, against a bar of 0.50 and 1.60 for predicting no change"}}, "known_limit": "Against 12 measured cases on GaN and SiC, ten of this method's conduction edges were within about 0.8 eV, as often high as low. MgO's was about 3 eV too low, and that of an oxide of Al and Ti 1.5 eV too high. So a change in the barrier for electrons between insulators was no better than predicting none. Where our DFT code holds a lanthanide's 4f shell in the core, it uses pslibrary's PAW files with an added f projector. That projector was set by agreement with VASP, so a repeat in VASP isn't wholly independent.", "caveats": ["The learned potential treated Tm as Lu. DFT has Tm with its 4f shell in the core, so the edges leave out any 4f levels.", "By our own rule, a cell is partly crystallised if its cations' strongest Bragg peak is over half a perfect crystal's. Glassy ones have 0.15 to 0.4 of it, and some lie between.", "The hybrid's gaps of these glasses can miss those of real films by about 2 eV either way. Silica's is 9.9 eV against a measured 8.9 (Afanas'ev and Stesmans, 2000), and MgO's barriers on GaN are 2.3 eV for holes and 0.1 for electrons, against a measured 1.2 and 2.8 (Supardan and colleagues, 2019)."], "quench_ps": 14.1, "partly_crystallised": false, "strongest_bragg_peak_of_the_cations": 0.211, "barriers_ev": {"electrons": 0.78, "holes": 2.593}, "r2scan_gap_at_one_k_point_ev": 2.908, "largest_force_left_ev_angstrom": 0.178, "structure_from_learned_potential": {"lattice_angstrom": [[9.228, 5.328, 0.0], [-9.228, 5.328, 0.0], [0.0, 0.0, 44.16]], "sites_fractional": [["Si", 0.9971, 0.4904, 0.6205], ["Si", 0.1651, 0.8363, 0.6213], ["Si", 0.9928, 0.9994, 0.6194], ["Si", 0.1672, 0.3334, 0.6211], ["Si", 0.3279, 0.6686, 0.6216], ["Si", 0.3297, 0.1652, 0.6207], ["Si", 0.4967, 0.5032, 0.6214], ["Si", 0.6679, 0.836, 0.6185], ["Si", 0.4998, 0.0023, 0.622], ["Si", 0.667, 0.3395, 0.6216], ["Si", 0.838, 0.6675, 0.6213], ["Si", 0.8324, 0.1636, 0.6179], ["C", 0.161, 0.6656, 0.6071], ["C", 0.3333, 0.0, 0.6067], ["C", 0.1636, 0.1648, 0.6065], ["C", 0.3319, 0.5028, 0.6069], ["C", 0.4987, 0.8343, 0.607], ["C", 0.4971, 0.3353, 0.6073], ["C", 0.6679, 0.6666, 0.6075], ["C", 0.8306, 0.9986, 0.6037], ["C", 0.6658, 0.1695, 0.6072], ["C", 0.8347, 0.5005, 0.6065], ["C", 0.9992, 0.8355, 0.6064], ["C", 0.9997, 0.3296, 0.6053], ["Si", 0.1654, 0.6665, 0.564], ["Si", 0.3334, 0.9998, 0.5639], ["Si", 0.1661, 0.1663, 0.5637], ["Si", 0.3331, 0.5006, 0.564], ["Si", 0.4994, 0.8336, 0.5638], ["Si", 0.4993, 0.3338, 0.5641], ["Si", 0.6668, 0.6662, 0.5639], ["Si", 0.8331, 0.9997, 0.5622], ["Si", 0.666, 0.1672, 0.5639], ["Si", 0.8337, 0.5001, 0.5638], ["Si", 1.0, 0.8336, 0.5636], ["Si", 0.0002, 0.333, 0.5631], ["C", 0.1667, 0.5, 0.5494], ["C", 0.3333, 0.8333, 0.5494], ["C", 0.1667, 1.0, 0.5494], ["C", 0.3333, 0.3333, 0.5494], ["C", 0.5, 0.6667, 0.5494], ["C", 0.5, 0.1667, 0.5494], ["C", 0.6667, 0.5, 0.5494], ["C", 0.8333, 0.8333, 0.5494], ["C", 0.6667, 1.0, 0.5494], ["C", 0.8333, 0.3333, 0.5494], ["C", 0.0, 0.6667, 0.5494], ["C", 0.0, 0.1667, 0.5494], ["Si", 0.1667, 0.5, 0.5065], ["Si", 0.3333, 0.8333, 0.5065], ["Si", 0.1667, 1.0, 0.5065], ["Si", 0.3333, 0.3333, 0.5065], ["Si", 0.5, 0.6667, 0.5065], ["Si", 0.5, 0.1667, 0.5065], ["Si", 0.6667, 0.5, 0.5065], ["Si", 0.8333, 0.8333, 0.5065], ["Si", 0.6667, 1.0, 0.5065], ["Si", 0.8333, 0.3333, 0.5065], ["Si", 0.0, 0.6667, 0.5065], ["Si", 0.0, 0.1667, 0.5065], ["C", 0.1667, 0.6667, 0.4922], ["C", 0.3333, 0.0, 0.4922], ["C", 0.1667, 0.1667, 0.4922], ["C", 0.3333, 0.5, 0.4922], ["C", 0.5, 0.8333, 0.4922], ["C", 0.5, 0.3333, 0.4922], ["C", 0.6667, 0.6667, 0.4922], ["C", 0.8333, 0.0, 0.4922], ["C", 0.6667, 0.1667, 0.4922], ["C", 0.8333, 0.5, 0.4922], ["C", 0.0, 0.8333, 0.4922], ["C", 0.0, 0.3333, 0.4922], ["Si", 0.1667, 0.6667, 0.4495], ["Si", 0.3333, 0.0, 0.4495], ["Si", 0.1667, 0.1667, 0.4495], ["Si", 0.3333, 0.5, 0.4495], ["Si", 0.5, 0.8333, 0.4495], ["Si", 0.5, 0.3333, 0.4495], ["Si", 0.6667, 0.6667, 0.4495], ["Si", 0.8333, 0.0, 0.4495], ["Si", 0.6667, 0.1667, 0.4495], ["Si", 0.8333, 0.5, 0.4495], ["Si", 0.0, 0.8333, 0.4495], ["Si", 0.0, 0.3333, 0.4495], ["C", 1.0, 0.5, 0.4354], ["C", 0.1667, 0.8333, 0.4354], ["C", 0.0, 0.0, 0.4354], ["C", 0.1667, 0.3333, 0.4354], ["C", 0.3333, 0.6667, 0.4354], ["C", 0.3333, 0.1667, 0.4354], ["C", 0.5, 0.5, 0.4354], ["C", 0.6667, 0.8333, 0.4354], ["C", 0.5, 1.0, 0.4354], ["C", 0.6667, 0.3333, 0.4354], ["C", 0.8333, 0.6667, 0.4354], ["C", 0.8333, 0.1667, 0.4354], ["Si", 1.0, 0.5, 0.3925], ["Si", 0.1667, 0.8333, 0.3925], ["Si", 0.0, 0.0, 0.3925], ["Si", 0.1667, 0.3333, 0.3925], ["Si", 0.3333, 0.6667, 0.3925], ["Si", 0.3333, 0.1667, 0.3925], ["Si", 0.5, 0.5, 0.3925], ["Si", 0.6667, 0.8333, 0.3925], ["Si", 0.5, 1.0, 0.3925], ["Si", 0.6667, 0.3333, 0.3925], ["Si", 0.8333, 0.6667, 0.3925], ["Si", 0.8333, 0.1667, 0.3925], ["C", 0.1667, 0.6667, 0.3782], ["C", 0.3333, 0.0, 0.3782], ["C", 0.1667, 0.1667, 0.3782], ["C", 0.3333, 0.5, 0.3782], ["C", 0.5, 0.8333, 0.3782], ["C", 0.5, 0.3333, 0.3782], ["C", 0.6667, 0.6667, 0.3782], ["C", 0.8333, 0.0, 0.3782], ["C", 0.6667, 0.1667, 0.3782], ["C", 0.8333, 0.5, 0.3782], ["C", 0.0, 0.8333, 0.3782], ["C", 0.0, 0.3333, 0.3782], ["H", 0.1667, 0.6667, 0.354], ["H", 0.3333, 0.0, 0.354], ["H", 0.1667, 0.1667, 0.354], ["H", 0.3333, 0.5, 0.354], ["H", 0.5, 0.8333, 0.354], ["H", 0.5, 0.3333, 0.354], ["H", 0.6667, 0.6667, 0.354], ["H", 0.8333, 0.0, 0.354], ["H", 0.6667, 0.1667, 0.354], ["H", 0.8333, 0.5, 0.354], ["H", 0.0, 0.8333, 0.354], ["H", 0.0, 0.3333, 0.354], ["Si", 0.9995, 0.5045, 0.9996], ["Si", 0.1681, 0.8432, 0.0012], ["Si", 0.0032, 0.008, 0.9992], ["Si", 0.1701, 0.3398, 0.9992], ["Si", 0.3342, 0.6714, 0.0018], ["Si", 0.3389, 0.175, 0.9998], ["Si", 0.504, 0.512, 0.9996], ["Si", 0.6713, 0.8408, 0.9995], ["Si", 0.5015, 0.0031, 0.9996], ["Si", 0.6689, 0.3392, 0.001], ["Si", 0.8358, 0.676, 0.9994], ["Si", 0.8323, 0.1716, 0.9994], ["C", 0.1663, 0.6725, 0.0141], ["C", 0.3364, 0.0067, 0.0143], ["C", 0.17, 0.1724, 0.0136], ["C", 0.3349, 0.5047, 0.0146], ["C", 0.5031, 0.8375, 0.0143], ["C", 0.5026, 0.3422, 0.0138], ["C", 0.6702, 0.6742, 0.0141], ["C", 0.8364, 0.0063, 0.0137], ["C", 0.6667, 0.1708, 0.0145], ["C", 0.8354, 0.5075, 0.0139], ["C", 0.0008, 0.8405, 0.0142], ["C", 0.0017, 0.3385, 0.0134], ["Si", 0.1662, 0.6674, 0.0571], ["Si", 0.334, 0.0014, 0.057], ["Si", 0.167, 0.1675, 0.0567], ["Si", 0.3335, 0.5003, 0.0571], ["Si", 0.501, 0.8342, 0.057], ["Si", 0.5002, 0.3349, 0.0569], ["Si", 0.6673, 0.6679, 0.0569], ["Si", 0.8339, 0.001, 0.0567], ["Si", 0.6666, 0.1671, 0.057], ["Si", 0.8338, 0.5014, 0.0569], ["Si", 0.9997, 0.8345, 0.057], ["Si", 0.0003, 0.3341, 0.0566], ["C", 0.1667, 0.5, 0.0711], ["C", 0.3333, 0.8333, 0.0711], ["C", 0.1667, 1.0, 0.0711], ["C", 0.3333, 0.3333, 0.0711], ["C", 0.5, 0.6667, 0.0711], ["C", 0.5, 0.1667, 0.0711], ["C", 0.6667, 0.5, 0.0711], ["C", 0.8333, 0.8333, 0.0711], ["C", 0.6667, 1.0, 0.0711], ["C", 0.8333, 0.3333, 0.0711], ["C", 0.0, 0.6667, 0.0711], ["C", 0.0, 0.1667, 0.0711], ["Si", 0.1667, 0.5, 0.114], ["Si", 0.3333, 0.8333, 0.114], ["Si", 0.1667, 1.0, 0.114], ["Si", 0.3333, 0.3333, 0.114], ["Si", 0.5, 0.6667, 0.114], ["Si", 0.5, 0.1667, 0.114], ["Si", 0.6667, 0.5, 0.114], ["Si", 0.8333, 0.8333, 0.114], ["Si", 0.6667, 1.0, 0.114], ["Si", 0.8333, 0.3333, 0.114], ["Si", 0.0, 0.6667, 0.114], ["Si", 0.0, 0.1667, 0.114], ["C", 0.1667, 0.6667, 0.1283], ["C", 0.3333, 0.0, 0.1283], ["C", 0.1667, 0.1667, 0.1283], ["C", 0.3333, 0.5, 0.1283], ["C", 0.5, 0.8333, 0.1283], ["C", 0.5, 0.3333, 0.1283], ["C", 0.6667, 0.6667, 0.1283], ["C", 0.8333, 0.0, 0.1283], ["C", 0.6667, 0.1667, 0.1283], ["C", 0.8333, 0.5, 0.1283], ["C", 0.0, 0.8333, 0.1283], ["C", 0.0, 0.3333, 0.1283], ["Si", 0.1667, 0.6667, 0.1711], ["Si", 0.3333, 0.0, 0.1711], ["Si", 0.1667, 0.1667, 0.1711], ["Si", 0.3333, 0.5, 0.1711], ["Si", 0.5, 0.8333, 0.1711], ["Si", 0.5, 0.3333, 0.1711], ["Si", 0.6667, 0.6667, 0.1711], ["Si", 0.8333, 0.0, 0.1711], ["Si", 0.6667, 0.1667, 0.1711], ["Si", 0.8333, 0.5, 0.1711], ["Si", 0.0, 0.8333, 0.1711], ["Si", 0.0, 0.3333, 0.1711], ["C", 1.0, 0.5, 0.1852], ["C", 0.1667, 0.8333, 0.1852], ["C", 0.0, 0.0, 0.1852], ["C", 0.1667, 0.3333, 0.1852], ["C", 0.3333, 0.6667, 0.1852], ["C", 0.3333, 0.1667, 0.1852], ["C", 0.5, 0.5, 0.1852], ["C", 0.6667, 0.8333, 0.1852], ["C", 0.5, 1.0, 0.1852], ["C", 0.6667, 0.3333, 0.1852], ["C", 0.8333, 0.6667, 0.1852], ["C", 0.8333, 0.1667, 0.1852], ["Si", 1.0, 0.5, 0.2281], ["Si", 0.1667, 0.8333, 0.2281], ["Si", 0.0, 0.0, 0.2281], ["Si", 0.1667, 0.3333, 0.2281], ["Si", 0.3333, 0.6667, 0.2281], ["Si", 0.3333, 0.1667, 0.2281], ["Si", 0.5, 0.5, 0.2281], ["Si", 0.6667, 0.8333, 0.2281], ["Si", 0.5, 1.0, 0.2281], ["Si", 0.6667, 0.3333, 0.2281], ["Si", 0.8333, 0.6667, 0.2281], ["Si", 0.8333, 0.1667, 0.2281], ["C", 0.1667, 0.6667, 0.2423], ["C", 0.3333, 0.0, 0.2423], ["C", 0.1667, 0.1667, 0.2423], ["C", 0.3333, 0.5, 0.2423], ["C", 0.5, 0.8333, 0.2423], ["C", 0.5, 0.3333, 0.2423], ["C", 0.6667, 0.6667, 0.2423], ["C", 0.8333, 0.0, 0.2423], ["C", 0.6667, 0.1667, 0.2423], ["C", 0.8333, 0.5, 0.2423], ["C", 0.0, 0.8333, 0.2423], ["C", 0.0, 0.3333, 0.2423], ["H", 0.1667, 0.6667, 0.2666], ["H", 0.3333, 0.0, 0.2666], ["H", 0.1667, 0.1667, 0.2666], ["H", 0.3333, 0.5, 0.2666], ["H", 0.5, 0.8333, 0.2666], ["H", 0.5, 0.3333, 0.2666], ["H", 0.6667, 0.6667, 0.2666], ["H", 0.8333, 0.0, 0.2666], ["H", 0.6667, 0.1667, 0.2666], ["H", 0.8333, 0.5, 0.2666], ["H", 0.0, 0.8333, 0.2666], ["H", 0.0, 0.3333, 0.2666], ["Tm", 0.9945, 0.2566, 0.9309], ["Tm", 0.4929, 0.8235, 0.6854], ["O", 0.6664, 0.3554, 0.658], ["O", 0.9968, 0.0556, 0.7566], ["Tm", 0.8109, 0.517, 0.9328], ["O", 0.502, 0.5282, 0.6588], ["O", 0.0999, 0.6277, 0.8456], ["O", 0.169, 0.7868, 0.7665], ["Tm", 0.8437, 0.8679, 0.9288], ["Tm", 0.1555, 0.0174, 0.6896], ["Tm", 0.9876, 0.735, 0.8675], ["O", 0.223, 0.142, 0.8333], ["Tm", 0.7816, 0.343, 0.7464], ["B", 0.6426, 0.3332, 0.7983], ["Tm", 0.7289, 0.9915, 0.8671], ["O", 0.008, 0.0097, 0.9615], ["O", 0.4153, 0.5782, 0.7044], ["O", 0.352, 0.7754, 0.902], ["Tm", 0.5077, 0.1941, 0.6873], ["O", 0.7936, 0.8217, 0.8527], ["O", 0.4085, 0.5175, 0.7967], ["O", 0.6786, 0.8411, 0.962], ["O", 0.4896, 0.3989, 0.7026], ["O", 0.033, 0.3978, 0.8865], ["B", 0.5855, 0.9906, 0.8013], ["O", 0.1986, 0.4227, 0.8323], ["O", 0.3583, 0.5247, 0.9067], ["O", 0.5604, 0.287, 0.7716], ["O", 0.0105, 0.6393, 0.9073], ["O", 0.5004, 0.9988, 0.9631], ["O", 0.6727, 0.3441, 0.964], ["O", 0.4491, 0.8456, 0.7313], ["Tm", 0.3584, 0.6234, 0.7484], ["O", 0.1699, 0.3319, 0.6574], ["O", 0.1191, 0.1818, 0.7119], ["O", 0.7602, 0.7296, 0.7303], ["O", 0.8376, 0.1362, 0.6549], ["O", 0.5053, 0.5337, 0.9625], ["O", 0.8332, 0.4139, 0.8639], ["Tm", 0.3579, 0.2936, 0.7936], ["O", 0.6682, 0.077, 0.778], ["Tm", 0.4486, 0.0332, 0.7527], ["B", 0.1395, 0.7454, 0.7369], ["B", 0.4199, 0.926, 0.9001], ["O", 0.5804, 0.5914, 0.8566], ["O", 0.2162, 0.2933, 0.7601], ["O", 0.3503, 0.996, 0.9094], ["Tm", 0.0147, 0.8713, 0.7678], ["O", 0.5027, 0.0064, 0.6595], ["O", 0.9937, 0.4628, 0.6575], ["Tm", 0.375, 0.3649, 0.9312], ["Tm", 0.4918, 0.7092, 0.933], ["O", 0.5643, 0.0101, 0.8932], ["O", 0.923, 0.2689, 0.7346], ["Tm", 0.1874, 0.0245, 0.9316], ["O", 0.0658, 0.8077, 0.722], ["O", 0.6542, 0.7797, 0.8971], ["O", 0.9121, 0.1703, 0.8458], ["Tm", 0.2399, 0.7626, 0.8109], ["Tm", 0.6077, 0.7173, 0.8155], ["B", 0.7111, 0.7318, 0.7583], ["Tm", 0.5872, 0.1681, 0.9316], ["O", 0.5514, 0.3402, 0.9094], ["O", 0.8456, 0.5062, 0.7139], ["O", 0.7732, 0.6375, 0.8904], ["O", 0.0349, 0.9187, 0.8949], ["O", 0.8142, 0.0079, 0.6983], ["O", 0.8551, 0.6683, 0.6584], ["Tm", 0.0624, 0.1138, 0.8689], ["O", 0.6286, 0.1598, 0.7223], ["O", 0.8165, 0.3186, 0.9134], ["O", 0.1652, 0.8538, 0.9638], ["O", 0.1545, 0.8433, 0.6585], ["O", 0.69, 0.8644, 0.6562], ["O", 0.1651, 0.6468, 0.7232], ["Tm", 0.9715, 0.3811, 0.8291], ["O", 0.8271, 0.1715, 0.9628], ["O", 0.2377, 0.0519, 0.7858], ["O", 0.9602, 0.9938, 0.657], ["B", 0.296, 0.5379, 0.8116], ["O", 0.1765, 0.341, 0.9621], ["Tm", 0.7136, 0.5732, 0.6953], ["O", 0.7888, 0.3754, 0.7977], ["B", 0.8966, 0.383, 0.8879], ["O", 0.5643, 0.3384, 0.8225], ["O", 0.38, 0.6784, 0.8304], ["O", 0.9971, 0.5118, 0.9619], ["B", 0.1915, 0.0248, 0.8156], ["O", 0.1043, 0.8808, 0.8237], ["B", 0.4467, 0.4865, 0.6889], ["Tm", 0.002, 0.2756, 0.6884], ["O", 0.593, 0.7474, 0.7642], ["O", 0.3478, 0.1828, 0.9623], ["B", 0.6968, 0.7081, 0.8741], ["O", 0.6376, 0.9324, 0.822], ["O", 0.2136, 0.5689, 0.7887], ["O", 0.1843, 0.2085, 0.9079], ["O", 0.443, 0.957, 0.8015], ["B", 0.8237, 0.9951, 0.6675], ["Tm", 0.6286, 0.4248, 0.8667], ["Tm", 0.1731, 0.6947, 0.9387], ["O", 0.3282, 0.6713, 0.9648], ["B", 0.1154, 0.1848, 0.7432], ["O", 0.3305, 0.0651, 0.7179], ["Tm", 0.2561, 0.5714, 0.8711], ["Tm", 0.7907, 0.0457, 0.743], ["O", 0.8853, 0.0628, 0.904], ["Tm", 0.0363, 0.642, 0.6841], ["O", 0.8375, 0.6875, 0.9617], ["O", 0.3218, 0.1541, 0.6576], ["O", 0.3219, 0.6854, 0.6579], ["O", 0.7925, 0.7392, 0.7841]]}, "structure_after_r2scan": {"lattice_angstrom": [[9.228, 5.328, 0.0], [-9.228, 5.328, 0.0], [0.0, 0.0, 44.16]], "sites_fractional": [["Si", 0.9916, 0.4901, 0.6197], ["Si", 0.1642, 0.836, 0.6204], ["Si", 0.9917, 0.9974, 0.6195], ["Si", 0.1624, 0.3341, 0.6232], ["Si", 0.3323, 0.6674, 0.621], ["Si", 0.327, 0.1634, 0.6213], ["Si", 0.4978, 0.4996, 0.6209], ["Si", 0.6675, 0.8328, 0.6168], ["Si", 0.4989, 0.9994, 0.622], ["Si", 0.6668, 0.3347, 0.6213], ["Si", 0.8348, 0.6657, 0.6214], ["Si", 0.8316, 0.1615, 0.619], ["C", 0.1625, 0.6647, 0.6076], ["C", 0.333, 0.9997, 0.6068], ["C", 0.1621, 0.1658, 0.6077], ["C", 0.3308, 0.4995, 0.6075], ["C", 0.4984, 0.8331, 0.6064], ["C", 0.4964, 0.3312, 0.6075], ["C", 0.6662, 0.664, 0.6065], ["C", 0.8311, 0.9985, 0.6036], ["C", 0.6653, 0.166, 0.6073], ["C", 0.8307, 0.4988, 0.6059], ["C", 0.9979, 0.834, 0.6063], ["C", 0.9969, 0.3288, 0.6057], ["Si", 0.1656, 0.6662, 0.5641], ["Si", 0.3336, 0.0001, 0.5639], ["Si", 0.1658, 0.1667, 0.5642], ["Si", 0.3325, 0.4996, 0.5642], ["Si", 0.4992, 0.8333, 0.5635], ["Si", 0.4992, 0.3327, 0.5642], ["Si", 0.6668, 0.6656, 0.5635], ["Si", 0.8336, 0.0002, 0.5622], ["Si", 0.6663, 0.1666, 0.564], ["Si", 0.8326, 0.4997, 0.5635], ["Si", 0.9996, 0.8335, 0.5636], ["Si", 0.9995, 0.3322, 0.5635], ["C", 0.1667, 0.5, 0.5494], ["C", 0.3333, 0.8333, 0.5494], ["C", 0.1667, 1.0, 0.5494], ["C", 0.3333, 0.3333, 0.5494], ["C", 0.5, 0.6667, 0.5494], ["C", 0.5, 0.1667, 0.5494], ["C", 0.6667, 0.5, 0.5494], ["C", 0.8333, 0.8333, 0.5494], ["C", 0.6667, 1.0, 0.5494], ["C", 0.8333, 0.3333, 0.5494], ["C", 0.0, 0.6667, 0.5494], ["C", 0.0, 0.1667, 0.5494], ["Si", 0.1667, 0.5, 0.5065], ["Si", 0.3333, 0.8333, 0.5065], ["Si", 0.1667, 1.0, 0.5065], ["Si", 0.3333, 0.3333, 0.5065], ["Si", 0.5, 0.6667, 0.5065], ["Si", 0.5, 0.1667, 0.5065], ["Si", 0.6667, 0.5, 0.5065], ["Si", 0.8333, 0.8333, 0.5065], ["Si", 0.6667, 1.0, 0.5065], ["Si", 0.8333, 0.3333, 0.5065], ["Si", 0.0, 0.6667, 0.5065], ["Si", 0.0, 0.1667, 0.5065], ["C", 0.1667, 0.6667, 0.4922], ["C", 0.3333, 0.0, 0.4922], ["C", 0.1667, 0.1667, 0.4922], ["C", 0.3333, 0.5, 0.4922], ["C", 0.5, 0.8333, 0.4922], ["C", 0.5, 0.3333, 0.4922], ["C", 0.6667, 0.6667, 0.4922], ["C", 0.8333, 0.0, 0.4922], ["C", 0.6667, 0.1667, 0.4922], ["C", 0.8333, 0.5, 0.4922], ["C", 0.0, 0.8333, 0.4922], ["C", 0.0, 0.3333, 0.4922], ["Si", 0.1667, 0.6667, 0.4495], ["Si", 0.3333, 0.0, 0.4495], ["Si", 0.1667, 0.1667, 0.4495], ["Si", 0.3333, 0.5, 0.4495], ["Si", 0.5, 0.8333, 0.4495], ["Si", 0.5, 0.3333, 0.4495], ["Si", 0.6667, 0.6667, 0.4495], ["Si", 0.8333, 0.0, 0.4495], ["Si", 0.6667, 0.1667, 0.4495], ["Si", 0.8333, 0.5, 0.4495], ["Si", 0.0, 0.8333, 0.4495], ["Si", 0.0, 0.3333, 0.4495], ["C", 1.0, 0.5, 0.4354], ["C", 0.1667, 0.8333, 0.4354], ["C", 0.0, 0.0, 0.4354], ["C", 0.1667, 0.3333, 0.4354], ["C", 0.3333, 0.6667, 0.4354], ["C", 0.3333, 0.1667, 0.4354], ["C", 0.5, 0.5, 0.4354], ["C", 0.6667, 0.8333, 0.4354], ["C", 0.5, 1.0, 0.4354], ["C", 0.6667, 0.3333, 0.4354], ["C", 0.8333, 0.6667, 0.4354], ["C", 0.8333, 0.1667, 0.4354], ["Si", 1.0, 0.5, 0.3925], ["Si", 0.1667, 0.8333, 0.3925], ["Si", 0.0, 0.0, 0.3925], ["Si", 0.1667, 0.3333, 0.3925], ["Si", 0.3333, 0.6667, 0.3925], ["Si", 0.3333, 0.1667, 0.3925], ["Si", 0.5, 0.5, 0.3925], ["Si", 0.6667, 0.8333, 0.3925], ["Si", 0.5, 1.0, 0.3925], ["Si", 0.6667, 0.3333, 0.3925], ["Si", 0.8333, 0.6667, 0.3925], ["Si", 0.8333, 0.1667, 0.3925], ["C", 0.1667, 0.6667, 0.3782], ["C", 0.3333, 0.0, 0.3782], ["C", 0.1667, 0.1667, 0.3782], ["C", 0.3333, 0.5, 0.3782], ["C", 0.5, 0.8333, 0.3782], ["C", 0.5, 0.3333, 0.3782], ["C", 0.6667, 0.6667, 0.3782], ["C", 0.8333, 0.0, 0.3782], ["C", 0.6667, 0.1667, 0.3782], ["C", 0.8333, 0.5, 0.3782], ["C", 0.0, 0.8333, 0.3782], ["C", 0.0, 0.3333, 0.3782], ["H", 0.1667, 0.6667, 0.354], ["H", 0.3333, 0.0, 0.354], ["H", 0.1667, 0.1667, 0.354], ["H", 0.3333, 0.5, 0.354], ["H", 0.5, 0.8333, 0.354], ["H", 0.5, 0.3333, 0.354], ["H", 0.6667, 0.6667, 0.354], ["H", 0.8333, 0.0, 0.354], ["H", 0.6667, 0.1667, 0.354], ["H", 0.8333, 0.5, 0.354], ["H", 0.0, 0.8333, 0.354], ["H", 0.0, 0.3333, 0.354], ["Si", 0.0031, 0.5026, 0.9999], ["Si", 0.1671, 0.8359, 0.0016], ["Si", 0.0036, 0.0031, 0.9991], ["Si", 0.1715, 0.335, 0.9992], ["Si", 0.3361, 0.667, 0.0016], ["Si", 0.3365, 0.1674, 0.0008], ["Si", 0.5035, 0.5039, 1.0], ["Si", 0.6708, 0.8349, 0.9991], ["Si", 0.4993, 0.9973, 0.0001], ["Si", 0.6692, 0.3339, 0.0007], ["Si", 0.8355, 0.6695, 0.9996], ["Si", 0.8316, 0.166, 0.9993], ["C", 0.1689, 0.6687, 0.0145], ["C", 0.3348, 0.0006, 0.0148], ["C", 0.1691, 0.1676, 0.014], ["C", 0.3356, 0.5004, 0.0145], ["C", 0.5038, 0.8335, 0.0142], ["C", 0.5026, 0.3359, 0.0139], ["C", 0.6697, 0.6687, 0.014], ["C", 0.8361, 0.0016, 0.0133], ["C", 0.6665, 0.166, 0.0144], ["C", 0.836, 0.5025, 0.0139], ["C", 0.0003, 0.8356, 0.0142], ["C", 0.0018, 0.334, 0.013], ["Si", 0.1669, 0.6668, 0.0572], ["Si", 0.3336, 0.0002, 0.0572], ["Si", 0.1666, 0.1665, 0.0568], ["Si", 0.3336, 0.4996, 0.0571], ["Si", 0.5011, 0.8335, 0.057], ["Si", 0.5003, 0.3339, 0.0569], ["Si", 0.6671, 0.667, 0.0568], ["Si", 0.8338, 0.0001, 0.0565], ["Si", 0.6666, 0.1663, 0.0569], ["Si", 0.8338, 0.5006, 0.0568], ["Si", 0.9996, 0.8338, 0.057], ["Si", 0.0002, 0.3333, 0.0564], ["C", 0.1667, 0.5, 0.0711], ["C", 0.3333, 0.8333, 0.0711], ["C", 0.1667, 1.0, 0.0711], ["C", 0.3333, 0.3333, 0.0711], ["C", 0.5, 0.6667, 0.0711], ["C", 0.5, 0.1667, 0.0711], ["C", 0.6667, 0.5, 0.0711], ["C", 0.8333, 0.8333, 0.0711], ["C", 0.6667, 1.0, 0.0711], ["C", 0.8333, 0.3333, 0.0711], ["C", 0.0, 0.6667, 0.0711], ["C", 0.0, 0.1667, 0.0711], ["Si", 0.1667, 0.5, 0.114], ["Si", 0.3333, 0.8333, 0.114], ["Si", 0.1667, 1.0, 0.114], ["Si", 0.3333, 0.3333, 0.114], ["Si", 0.5, 0.6667, 0.114], ["Si", 0.5, 0.1667, 0.114], ["Si", 0.6667, 0.5, 0.114], ["Si", 0.8333, 0.8333, 0.114], ["Si", 0.6667, 1.0, 0.114], ["Si", 0.8333, 0.3333, 0.114], ["Si", 0.0, 0.6667, 0.114], ["Si", 0.0, 0.1667, 0.114], ["C", 0.1667, 0.6667, 0.1283], ["C", 0.3333, 0.0, 0.1283], ["C", 0.1667, 0.1667, 0.1283], ["C", 0.3333, 0.5, 0.1283], ["C", 0.5, 0.8333, 0.1283], ["C", 0.5, 0.3333, 0.1283], ["C", 0.6667, 0.6667, 0.1283], ["C", 0.8333, 0.0, 0.1283], ["C", 0.6667, 0.1667, 0.1283], ["C", 0.8333, 0.5, 0.1283], ["C", 0.0, 0.8333, 0.1283], ["C", 0.0, 0.3333, 0.1283], ["Si", 0.1667, 0.6667, 0.1711], ["Si", 0.3333, 0.0, 0.1711], ["Si", 0.1667, 0.1667, 0.1711], ["Si", 0.3333, 0.5, 0.1711], ["Si", 0.5, 0.8333, 0.1711], ["Si", 0.5, 0.3333, 0.1711], ["Si", 0.6667, 0.6667, 0.1711], ["Si", 0.8333, 0.0, 0.1711], ["Si", 0.6667, 0.1667, 0.1711], ["Si", 0.8333, 0.5, 0.1711], ["Si", 0.0, 0.8333, 0.1711], ["Si", 0.0, 0.3333, 0.1711], ["C", 1.0, 0.5, 0.1852], ["C", 0.1667, 0.8333, 0.1852], ["C", 0.0, 0.0, 0.1852], ["C", 0.1667, 0.3333, 0.1852], ["C", 0.3333, 0.6667, 0.1852], ["C", 0.3333, 0.1667, 0.1852], ["C", 0.5, 0.5, 0.1852], ["C", 0.6667, 0.8333, 0.1852], ["C", 0.5, 1.0, 0.1852], ["C", 0.6667, 0.3333, 0.1852], ["C", 0.8333, 0.6667, 0.1852], ["C", 0.8333, 0.1667, 0.1852], ["Si", 1.0, 0.5, 0.2281], ["Si", 0.1667, 0.8333, 0.2281], ["Si", 0.0, 0.0, 0.2281], ["Si", 0.1667, 0.3333, 0.2281], ["Si", 0.3333, 0.6667, 0.2281], ["Si", 0.3333, 0.1667, 0.2281], ["Si", 0.5, 0.5, 0.2281], ["Si", 0.6667, 0.8333, 0.2281], ["Si", 0.5, 1.0, 0.2281], ["Si", 0.6667, 0.3333, 0.2281], ["Si", 0.8333, 0.6667, 0.2281], ["Si", 0.8333, 0.1667, 0.2281], ["C", 0.1667, 0.6667, 0.2423], ["C", 0.3333, 0.0, 0.2423], ["C", 0.1667, 0.1667, 0.2423], ["C", 0.3333, 0.5, 0.2423], ["C", 0.5, 0.8333, 0.2423], ["C", 0.5, 0.3333, 0.2423], ["C", 0.6667, 0.6667, 0.2423], ["C", 0.8333, 0.0, 0.2423], ["C", 0.6667, 0.1667, 0.2423], ["C", 0.8333, 0.5, 0.2423], ["C", 0.0, 0.8333, 0.2423], ["C", 0.0, 0.3333, 0.2423], ["H", 0.1667, 0.6667, 0.2666], ["H", 0.3333, 0.0, 0.2666], ["H", 0.1667, 0.1667, 0.2666], ["H", 0.3333, 0.5, 0.2666], ["H", 0.5, 0.8333, 0.2666], ["H", 0.5, 0.3333, 0.2666], ["H", 0.6667, 0.6667, 0.2666], ["H", 0.8333, 0.0, 0.2666], ["H", 0.6667, 0.1667, 0.2666], ["H", 0.8333, 0.5, 0.2666], ["H", 0.0, 0.8333, 0.2666], ["H", 0.0, 0.3333, 0.2666], ["Tm", 0.004, 0.2297, 0.9313], ["Tm", 0.5252, 0.8318, 0.6869], ["O", 0.671, 0.3391, 0.6583], ["O", 0.9987, 0.996, 0.7491], ["Tm", 0.8333, 0.5071, 0.9342], ["O", 0.5042, 0.5113, 0.6576], ["O", 0.1124, 0.5892, 0.8444], ["O", 0.2086, 0.7715, 0.7643], ["Tm", 0.8461, 0.8456, 0.9296], ["Tm", 0.1445, 0.0044, 0.6891], ["Tm", 0.9991, 0.7082, 0.8673], ["O", 0.2097, 0.095, 0.8343], ["Tm", 0.783, 0.2918, 0.7509], ["B", 0.6344, 0.2967, 0.8012], ["Tm", 0.7255, 0.9586, 0.867], ["O", 0.0088, 0.0047, 0.961], ["O", 0.4784, 0.6007, 0.7043], ["O", 0.3683, 0.7414, 0.8994], ["Tm", 0.4988, 0.1804, 0.6876], ["O", 0.8046, 0.7975, 0.8537], ["O", 0.4343, 0.4993, 0.7929], ["O", 0.6775, 0.8289, 0.9616], ["O", 0.541, 0.4113, 0.7026], ["O", 0.0473, 0.3655, 0.8849], ["B", 0.597, 0.9679, 0.8012], ["O", 0.2209, 0.3876, 0.8275], ["O", 0.3706, 0.4942, 0.9057], ["O", 0.5575, 0.2504, 0.7744], ["O", 0.0262, 0.61, 0.9055], ["O", 0.4936, 0.9904, 0.9635], ["O", 0.6766, 0.3352, 0.9636], ["O", 0.5099, 0.8507, 0.7354], ["Tm", 0.4098, 0.6205, 0.7484], ["O", 0.1498, 0.3396, 0.6594], ["O", 0.1133, 0.1741, 0.7108], ["O", 0.8068, 0.662, 0.7355], ["O", 0.8355, 0.1299, 0.6563], ["O", 0.5051, 0.514, 0.9626], ["O", 0.8459, 0.3859, 0.8643], ["Tm", 0.3365, 0.2615, 0.7976], ["O", 0.6777, 0.0604, 0.7784], ["Tm", 0.4456, 0.0187, 0.7547], ["B", 0.1768, 0.7173, 0.7354], ["B", 0.4187, 0.8908, 0.8992], ["O", 0.5959, 0.5626, 0.8567], ["O", 0.1959, 0.2377, 0.7624], ["O", 0.3209, 0.9279, 0.9089], ["Tm", 0.0324, 0.8271, 0.7638], ["O", 0.502, 0.9992, 0.6596], ["O", 0.9815, 0.4721, 0.6566], ["Tm", 0.388, 0.3391, 0.9311], ["Tm", 0.4939, 0.6782, 0.933], ["O", 0.562, 0.9889, 0.8934], ["O", 0.9097, 0.2015, 0.7407], ["Tm", 0.1936, 0.0046, 0.932], ["O", 0.0866, 0.7533, 0.7193], ["O", 0.6605, 0.75, 0.8974], ["O", 0.9113, 0.1377, 0.8455], ["Tm", 0.2576, 0.7327, 0.8105], ["Tm", 0.631, 0.6892, 0.8154], ["B", 0.7514, 0.6853, 0.7607], ["Tm", 0.6254, 0.152, 0.9336], ["O", 0.5501, 0.294, 0.909], ["O", 0.9012, 0.4314, 0.7134], ["O", 0.7846, 0.6106, 0.8914], ["O", 0.0342, 0.89, 0.8965], ["O", 0.7867, 0.9746, 0.698], ["O", 0.8485, 0.6653, 0.658], ["Tm", 0.0584, 0.0806, 0.8698], ["O", 0.6156, 0.1491, 0.7223], ["O", 0.8446, 0.3114, 0.9148], ["O", 0.1616, 0.8391, 0.9643], ["O", 0.1601, 0.8424, 0.6577], ["O", 0.6903, 0.8582, 0.6539], ["O", 0.2327, 0.6407, 0.7221], ["Tm", 0.9745, 0.3481, 0.8292], ["O", 0.822, 0.1611, 0.9622], ["O", 0.2433, 0.0188, 0.7866], ["O", 0.958, 0.9884, 0.6575], ["B", 0.3179, 0.5143, 0.8085], ["O", 0.1807, 0.3333, 0.9623], ["Tm", 0.7779, 0.519, 0.6936], ["O", 0.7829, 0.3416, 0.802], ["B", 0.9176, 0.365, 0.8881], ["O", 0.553, 0.2983, 0.8253], ["O", 0.3978, 0.6472, 0.8291], ["O", 0.0094, 0.5181, 0.9626], ["B", 0.1935, 0.9839, 0.816], ["O", 0.1212, 0.84, 0.8244], ["B", 0.5007, 0.5017, 0.6886], ["Tm", 0.9802, 0.274, 0.6932], ["O", 0.6479, 0.7285, 0.7626], ["O", 0.3389, 0.1662, 0.9635], ["B", 0.7076, 0.6794, 0.8749], ["O", 0.6522, 0.9028, 0.8197], ["O", 0.2417, 0.5508, 0.7859], ["O", 0.1857, 0.1848, 0.9086], ["O", 0.4554, 0.9343, 0.8033], ["B", 0.8196, 0.9851, 0.6671], ["Tm", 0.6389, 0.3908, 0.8678], ["Tm", 0.1935, 0.6978, 0.9367], ["O", 0.3361, 0.6652, 0.9645], ["B", 0.1032, 0.1463, 0.7415], ["O", 0.3191, 0.0386, 0.718], ["Tm", 0.271, 0.5348, 0.8691], ["Tm", 0.7698, 0.9751, 0.745], ["O", 0.8812, 0.0368, 0.904], ["Tm", 0.1359, 0.6521, 0.6792], ["O", 0.8386, 0.6752, 0.9618], ["O", 0.3143, 0.1488, 0.6586], ["O", 0.336, 0.6874, 0.6583], ["O", 0.8226, 0.6996, 0.7883]]}, "definitions": "The barrier for holes is the channel's valence edge less the insulator's, and that for electrons is the insulator's conduction edge less the channel's. By our own rule, the glass's valence edge passes over one filled level for every 20 anions, which in oxides usually puts it 0.2 to 0.7 eV under the highest, and with nitrogen can put it further. Its conduction edge passes over up to as many empty levels that are spread over fewer than ten atoms.", "run_times": ["r²SCAN and HSE06 on the channel's crystal in our DFT code (8 atoms): 8 s on 16 vCPUs (Intel Xeon).", "melt, quench and vibrations of the glass with PET-MAD, 6 runs (100 atoms): 1,548 to 2,704 s each on 4 vCPUs (AMD EPYC).", "r²SCAN relaxation of the glass in our DFT code, 6 runs (100 atoms): 203 to 672 s each on 16 vCPUs (Intel Xeon).", "levels of the glass in our DFT code, once with HSE06 and twice with dielectric-dependent PBE0, 6 runs (100 atoms): 227 to 476 s each on 16 vCPUs (Intel Xeon).", "melt and quench of the insulator on the channel with PET-MAD, 10 runs (280 atoms): 1,419 to 1,628 s each on 16 vCPUs (AMD EPYC).", "r²SCAN relaxation of the stack in our DFT code, 10 runs (376 atoms): 311 to 548 s each on 16 vCPUs (Intel Xeon)."]}